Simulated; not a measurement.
{"formula": "Mn5SnO8", "space_group": "P1", "property": "effective masses", "method": {"name": "r²SCAN+U without spin–orbit coupling or phonons, as the bare bands' conductivity masses, averaged over each edge's carriers at 300 K", "program": "The DFT code and BoltzTraP2 26.3.1"}, "notes": ["A carrier's mass is the harmonic mean over directions.", "The distance to the next band is the least at one k-point, among the states within 0.1 eV of the edge.", "A density-of-states mass is that of one band with both spins which would hold as many carriers.", "The moments are held in their order, which a real crystal may have lost at 300 K. Another order, even of nearly the same energy, can halve or double a heavy mass.", "Values are capped at 50 mₑ. A heavier mass is only rough, and the interpolation's noise can make it far too light.", "These masses can depend strongly on the U, and with the same U two codes differed by a quarter in one of our tests. Real carriers in such a crystal may hop as small polarons, which are left out.", "Coordinates of k are in the reciprocal axes of the conventional cell.", "The remaining notes are on the crystal's structure and ground state.", "In our tests on oxides, the gap in r²SCAN with a U missed measured ones by 0.5 eV on average, and was about as often too wide as too narrow.", "r²SCAN+U can choose the wrong magnetic order, or give one to a crystal that really has none."], "caution": "Some of these results are doubtful; see the notes after them.", "values": {"electron_mass_mₑ": 0.8, "electron_masses_by_direction_mₑ": {"at 4° from a": 0.66, "at 12° from [01−1]": 0.82, "at 15° from the normal to the ac plane": 0.96}, "electron_density_of_states_mass_mₑ": 0.68, "effective_density_of_conduction_states_at_300_K_per_cm3": 1.4e+19, "conduction_bottom_at": "Γ", "distance_to_the_next_conduction_band_of_its_spin_eV": 0.3, "distance_to_the_conduction_bottom_of_the_other_spin_eV": 0.0, "hole_mass_mₑ": 3.4, "hole_masses_by_direction_mₑ": {"along a": 1.2, "at 17° from the normal to the ac plane": 19, "at 10° from the normal to the ab plane": "over 50"}, "hole_density_of_states_mass_mₑ": 7.8, "effective_density_of_valence_states_at_300_K_per_cm3": 5.5e+20, "valence_top_at": "zone-boundary point k = (0, 0.5, 0)", "distance_to_the_next_valence_band_of_its_spin_eV": 0.01, "distance_to_the_valence_top_of_the_other_spin_eV": 0.0}, "structure": {"cell": {"a": 6.062, "b": 6.21, "c": 10.523, "alpha": 87.8, "beta": 73.56, "gamma": 61.61}, "sites": [["Mn", "1a", 0, 0, 0], ["Mn", "1a", -0.009, 0.2424, 0.2444], ["Mn", "1a", -0.0002, 0.9746, 0.5007], ["Mn", "1a", 0.0062, 0.73, 0.744], ["Mn", "1a", 0.0106, 0.4825, 0.4978], ["Mn", "1a", 0.3787, 0.5608, 0.185], ["Mn", "1a", 0.3899, 0.04, 0.6869], ["Mn", "1a", 0.4814, 0.0102, 0.0032], ["Mn", "1a", 0.49, 0.4858, 0.5015], ["Mn", "1a", 1.0005, 0.4852, 0.9984], ["Sn", "1a", 0.605, 0.9224, 0.3113], ["Sn", "1a", 0.6104, 0.4298, 0.8104], ["O", "1a", 0.2145, 0.6272, 0.8776], ["O", "1a", 0.2212, 0.3854, 0.1122], ["O", "1a", 0.2222, 0.129, 0.3794], ["O", "1a", 0.231, 0.8448, 0.6361], ["O", "1a", 0.2666, 0.1158, 0.8882], ["O", "1a", 0.2673, 0.6115, 0.3887], ["O", "1a", 0.2623, 0.8978, 0.1153], ["O", "1a", 0.2697, 0.3777, 0.617], ["O", "1a", 0.7285, 0.8795, 0.1116], ["O", "1a", 0.7322, 0.1058, 0.8809], ["O", "1a", 0.7313, 0.5971, 0.3835], ["O", "1a", 0.7377, 0.3582, 0.6137], ["O", "1a", 0.7541, 0.1038, 0.3722], ["O", "1a", 0.7836, 0.6009, 0.8686], ["O", "1a", 0.7785, 0.3685, 0.105], ["O", "1a", 0.7888, 0.8243, 0.6305]], "relaxed_in": "r²SCAN+U (U = 1.7 eV on Mn)", "starting_structure": "a calculated one from the Materials Project"}, "ground_state": {"method": "r²SCAN+U", "program": "dft", "energy_above_hull_meV_per_atom": 85, "magnetic_order": "ferrimagnetic"}, "notes_on_the_results": {"notes": ["The valence band comes within 0.02 eV of its top at Γ too.", "Holes, whose edge lies at the zone-boundary point k = (0, 0.5, 0): 1.23 mₑ along a, 19.4 at 17° from the normal to the ac plane and 50 at 10° from the normal to the ab plane, with a harmonic mean of 3.40. Their band comes within 0.02 eV of that edge at Γ, where the gap counts as direct. Their density-of-states mass, that of one band with both spins which would hold as many carriers as all their valleys do, is 7.82 mₑ. At the edge's own wavevector, the next band of its spin lies 0.08 eV lower. Among the states within 0.1 eV of the edge, that vertical distance falls to about 0.01 eV. The other spin's edge lies at about the same level.", "The gap of these bands, 0.36 eV, is well under HSE06's, 1.12, but HSE06 can overstate the gaps of such compounds, so either may be the nearer.", "The real crystal may be a metal, without these band edges.", "The remaining notes are on the crystal's structure and ground state.", "Another structure of this formula, one built by analogy in space group R-3m, lies 50 meV per atom below the crystal.", "Its opposed Mn moments are equal, as in an antiferromagnet, and it counts as ferrimagnetic only because no symmetry relates their sites."], "on_the_method": {"known_error": "We have no test on magnets or on bands as narrow as its holes', whose masses depend strongly on the functional and the U, and whose real carriers often hop as small polarons."}}, "run_times": {"this_property": ["r²SCAN+U single point with band energies, 5 runs (28 atoms, 108 k-points, spin-polarised): from 2.3 min to 7.7 min (both of those: bands at 320 k-points) on 16 vCPUs, summing to 23 min.", "BoltzTraP2, band interpolation and Boltzmann transport (28 atoms, 12 bands, 622 irreducible k-points): 9 s on 4 vCPUs (AMD EPYC).", "Together these used 6.3 vCPU-hours."]}}